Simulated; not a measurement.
{"title": "The residual resistivity of ZrSi2 (C49) with O between the sites, 11.8 for each 100 of all its sites", "composition, at.%": {"Zr": 29.8, "Si": 59.6, "O": 10.5}, "the perfect crystal": "ZrSi2 (C49), Cmcm (63)", "series": ["The residual resistivity of ZrSi2 (C49) with O between the sites", "The residual resistivity of ZrSi2 (C49) with defects, about 12 for each 100 of all the crystal's sites", "The residual resistivity of conductors with O between the sites, about 12 for each 100 of all the crystal's sites"], "method": "The Kubo–Greenwood formula, summed by our own script on the levels and velocities of plane-wave PAW DFT in VASP 6.6.1, in r²SCAN, PBEsol and LDA, all on structures that PBEsol relaxed at 520 eV on 2×2×2 k-points. Each method has one self-consistent run on each cell, on 8 other inequivalent k-points, at 400 eV, with a Gaussian smearing of 0.1 eV and the PBE PAW datasets O, Si and Zr_sv. The runs have no spin, and no moments were tried. A periodic cell conducts perfectly by itself, so each one's conductivity, as a mean over directions, was summed with an added scattering rate η of 0.1 to 0.5 eV (a Lorentzian's half width), and fitted to 1/(ρ + aη) + cη. The result is the cells' mean ρ, and the extrapolation is our own. The atoms are at rest, so it leaves out phonons, as well as grain boundaries, surfaces, spin–orbit coupling and localisation beyond the cell.", "structures found by": "Three supercells of different shapes each had 68 Zr and 136 Si sites. In each, 24 O atoms were put at random, but at least 2.45 Å apart, on images of one place. That place is the lowest that the learned potential PET-MAD found for a lone one, by relaxing it from 8 holes and points between neighbours. Each cell was shaken and relaxed on PET-MAD, and PBEsol then relaxed its atoms and its cell. The disorder is frozen in, and wasn't annealed. We didn't calculate whether the crystal would hold so much, or would hold it in this form, so a real film may instead have other defects, clusters or a second phase.", "our tests": "We compared about 680 of our results with about 3 defects for each 100 sites, in PBEsol, with the dilute limit by another method and program, which they needn't match exactly. In hosts with ample carriers, about 530 defects with no spin gave a median of 0.99 times that limit, with four fifths between 0.78 and 1.22 times, and all between 0.3 and 2.5. Another 70 weak scatterers, whose limit is under 5 µΩ·cm, gave 0.8 to 2.3 times, and 34 that were run with spin 0.2 to 1.9. In semimetals and other hosts with few carriers, 46 gave 0.1 to 3.3 times. That leaves out the cases that we call unresolved and ten whose guests lay in another place, and no larger amount was compared. The functionals share these errors, so their spread is no bound on them.", "lab check": "This method narrowly passed its lab check on crystals. r²SCAN (or PBEsol, for three with moments) was off by a factor of 1.32 on average, where our limit for passing is 1.35, against the measured residual resistivities of 21 crystals with 2 to 26% of vacancies or solutes. It gave 0.6 to 1.3 times the measured value, but 3.5 times for one nitride whose perfect crystal is unstable. It put in the right order all ten pairs that differ only in amount, and whose measured values differ by over 20%. None had interstitials or exchanged atoms, and none was of NiAl, TiN, Ru, Mo, Rh or Ir.", "results": {"r²SCAN": {"the residual resistivity, in µΩ·cm": 162, "the same from each cell alone, µΩ·cm": [181, 158, 146], "the same from η of 0.2 to 0.6 eV, µΩ·cm": 178, "the same for the perfect crystal, which should give zero, µΩ·cm": 5.4, "states at the Fermi level, per eV and atom": 0.24, "the perfect crystal's states there": 0.2}, "PBEsol": {"the residual resistivity, in µΩ·cm": 162, "the same from each cell alone, µΩ·cm": [176, 153, 158], "the same from η of 0.2 to 0.6 eV, µΩ·cm": 178, "the same for the perfect crystal, which should give zero, µΩ·cm": 6.1, "states at the Fermi level, per eV and atom": 0.27, "the perfect crystal's states there": 0.23}, "LDA": {"the residual resistivity, in µΩ·cm": 162, "the same from each cell alone, µΩ·cm": [177, 154, 157], "the same from η of 0.2 to 0.6 eV, µΩ·cm": 179, "the same for the perfect crystal, which should give zero, µΩ·cm": 6.3, "states at the Fermi level, per eV and atom": 0.27, "the perfect crystal's states there": 0.23}}, "the methods' range, as % of their mean": 0, "the resistivity over the number of defects for each 100 of all the sites, µΩ·cm": {"r²SCAN": 14, "PBEsol": 14, "LDA": 14}, "each element's rough share of the states at the Fermi level within the atoms' spheres, in r²SCAN, %": {"Zr": 66, "Si": 29, "O": 5}, "the relaxed cells, in PBEsol": {"density, g/cm³": 4.8, "the perfect crystal's density, g/cm³": 5.0, "swelling over the perfect crystal with as many sites, % by volume (unsure by 0.5 points or more)": 8.2, "a guest's mean number of host atoms within 1.25 times its distance from the second nearest": {"Si": 1.9, "Zr": 1.9}, "the largest principal strain of any cell against the perfect crystal, at equal volumes, % (unsure by up to 2 points)": 2.3, "rms move of the atoms from their sites, Å": 0.22, "shortest and typical distance from an atom of the first element to the nearest of the second, Å": {"O–O": [2.42, 3.28], "O–Zr": [2.06, 2.14], "O–Si": [1.65, 1.67], "Zr–Zr": [3.37, 3.61], "Zr–Si": [2.59, 2.7], "Si–Si": [2.3, 2.4]}}, "the first cell": {"vectors, Å": [[-0.056, -15.221, 0.012], [3.785, 0.026, -14.681], [15.17, 0.052, 3.677]], "atoms, Å": [["O", 15.29, -4.87, -6.52], ["O", 17.03, -2.61, -8.2], ["O", 15.26, -9.99, -1.54], ["O", 3.78, -5.5, -14.51], ["O", 15.26, -9.8, -8.38], ["O", 7.47, -4.89, -13.65], ["O", 1.64, -12.54, -6.18], ["O", 9.18, -12.6, -10.14], ["O", 11.58, -10.27, -7.85], ["O", 7.76, -10.24, -8.37], ["O", 11.3, -5.06, -2.66], ["O", 7.49, -5.03, 0.92], ["O", 3.83, -5.44, -9.5], ["O", 7.7, -4.97, -6.51], ["O", 5.62, -2.58, -12.02], ["O", 7.51, -4.95, -2.78], ["O", 3.57, -10.22, -1.07], ["O", 15.13, -5.11, 1.06], ["O", 9.31, -2.49, -8.09], ["O", 1.96, -12.53, -2.63], ["O", 11.5, -10.27, -4.78], ["O", 13.3, -12.68, 0.94], ["O", 12.9, -12.46, -6.28], ["O", 13.07, -12.7, -10.14], ["Si", 5.56, -14.4, -11.94], ["Si", 5.64, -0.76, -13.76], ["Si", 5.6, -11.43, -13.71], ["Si", 5.22, -4.19, -11.86], ["Si", 3.84, -6.77, -4.64], ["Si", 3.86, -8.41, -6.42], ["Si", 3.76, -3.75, -6.45], ["Si", 3.85, -11.35, -4.52], ["Si", 3.83, -6.9, -0.97], ["Si", 3.83, -8.3, -2.81], ["Si", 3.87, -3.71, -2.73], ["Si", 4.17, -11.75, -0.87], ["Si", 7.62, -6.88, -11.88], ["Si", 7.57, -8.32, -13.74], ["Si", 4.39, -3.4, 0.91], ["Si", 7.47, -11.38, -12.01], ["Si", 5.51, -14.37, -8.22], ["Si", 5.55, -0.69, -10.07], ["Si", 5.64, -11.47, -10.17], ["Si", 5.71, -3.69, -8.3], ["Si", 5.6, -14.4, -4.55], ["Si", 5.59, -0.74, -6.42], ["Si", 5.59, -11.46, -6.32], ["Si", 5.48, -3.72, -4.6], ["Si", 5.63, -14.42, -0.89], ["Si", 5.66, -0.8, -2.75], ["Si", 5.7, -11.48, -2.76], ["Si", 5.72, -3.62, -1.04], ["Si", 9.37, -14.46, -11.96], ["Si", 5.68, -0.8, 0.93], ["Si", 5.72, -11.45, 0.99], ["Si", 9.47, -3.65, -11.77], ["Si", 7.69, -6.93, -8.26], ["Si", 7.62, -8.42, -10.1], ["Si", 7.59, -3.82, -10.11], ["Si", 7.08, -11.76, -8.21], ["Si", 7.58, -6.99, -4.57], ["Si", 7.61, -8.41, -6.41], ["Si", 7.13, -3.41, -6.33], ["Si", 7.46, -11.47, -4.56], ["Si", 7.51, -7.02, -0.93], ["Si", 7.55, -8.52, -2.76], ["Si", 8.08, -3.39, -2.74], ["Si", 7.56, -11.44, -0.86], ["Si", 11.34, -6.83, -11.96], ["Si", 7.54, -8.45, 0.91], ["Si", 7.88, -3.41, 0.93], ["Si", 11.38, -11.31, -12.03], ["Si", 9.3, -14.54, -8.19], ["Si", 9.41, -0.73, -10.11], ["Si", 9.87, -11.08, -10.21], ["Si", 9.88, -4.04, -8.3], ["Si", 9.37, -14.4, -4.54], ["Si", 9.39, -0.81, -6.37], ["Si", 9.26, -11.58, -6.34], ["Si", 9.55, -3.59, -4.65], ["Si", 9.41, -14.36, -0.87], ["Si", 9.49, -0.74, -2.73], ["Si", 9.32, -11.47, -2.68], ["Si", 9.58, -3.6, -0.84], ["Si", 13.18, -14.42, -11.91], ["Si", 9.47, -0.76, 0.94], ["Si", 9.46, -11.4, 0.9], ["Si", 13.36, -3.69, -11.91], ["Si", 11.41, -6.7, -8.25], ["Si", 11.34, -8.28, -10.1], ["Si", 11.46, -3.74, -10.17], ["Si", 10.81, -11.71, -8.14], ["Si", 11.41, -6.72, -4.52], ["Si", 11.4, -8.11, -6.36], ["Si", 11.42, -3.74, -6.37], ["Si", 10.88, -11.79, -4.53], ["Si", 11.34, -6.88, -0.89], ["Si", 11.29, -8.31, -2.75], ["Si", 11.54, -3.4, -2.71], ["Si", 11.2, -11.39, -0.95], ["Si", 11.27, -6.72, 2.69], ["Si", 11.3, -8.38, 0.94], ["Si", 11.49, -3.71, 0.93], ["Si", 11.32, -11.29, 2.75], ["Si", 13.19, -14.49, -8.26], ["Si", 13.24, -0.76, -10.1], ["Si", 13.5, -11.09, -10.11], ["Si", 13.26, -3.68, -8.33], ["Si", 13.18, -14.47, -4.52], ["Si", 13.26, -0.76, -6.43], ["Si", 13.74, -11.04, -6.36], ["Si", 13.29, -3.64, -4.47], ["Si", 13.22, -14.49, -0.9], ["Si", 13.25, -0.83, -2.73], ["Si", 13.14, -11.48, -2.81], ["Si", 13.31, -3.64, -0.88], ["Si", 13.23, -14.39, 2.76], ["Si", 13.27, -0.76, 0.96], ["Si", 12.94, -11.04, 0.91], ["Si", 13.09, -3.68, 2.81], ["Si", 15.1, -6.76, -8.3], ["Si", 15.11, -8.24, -10.14], ["Si", 15.1, -3.75, -10.12], ["Si", 15.19, -11.49, -8.28], ["Si", 15.17, -6.79, -4.45], ["Si", 15.15, -8.17, -6.37], ["Si", 14.72, -3.33, -6.38], ["Si", 15.15, -11.29, -4.47], ["Si", 15.2, -6.89, -0.98], ["Si", 15.19, -8.54, -2.71], ["Si", 15.2, -3.7, -2.7], ["Si", 14.69, -11.5, -0.93], ["Si", 15.07, -6.88, 2.73], ["Si", 15.07, -8.36, 0.87], ["Si", 15.51, -3.48, 0.96], ["Si", 15.16, -11.25, 2.91], ["Si", 16.96, -14.28, -8.24], ["Si", 17.02, -0.6, -10.1], ["Si", 17.13, -11.35, -10.1], ["Si", 17.61, -4.17, -8.35], ["Si", 16.97, -14.33, -4.55], ["Si", 17.02, -0.59, -6.39], ["Si", 17.12, -11.35, -6.39], ["Si", 16.97, -3.64, -4.48], ["Si", 1.83, -14.6, -4.56], ["Si", 1.89, -0.82, -6.44], ["Si", 2.34, -11.06, -6.46], ["Si", 1.95, -3.72, -4.63], ["Si", 1.86, -14.5, -0.86], ["Si", 1.87, -0.85, -2.71], ["Si", 1.24, -11.04, -2.82], ["Si", 2.06, -3.67, -0.93], ["Si", 3.83, -6.92, -11.93], ["Si", 3.77, -8.48, -13.75], ["Si", 3.9, -3.82, -14.01], ["Si", 3.76, -11.41, -11.95], ["Si", 3.83, -6.79, -8.22], ["Si", 3.88, -8.41, -10.04], ["Si", 3.6, -3.76, -9.9], ["Si", 3.79, -11.39, -8.34], ["Zr", 5.78, -6.07, -13.81], ["Zr", 5.69, -9.25, -11.92], ["Zr", 3.68, -13.55, -6.36], ["Zr", 3.76, -1.57, -4.58], ["Zr", 3.75, -13.69, -2.75], ["Zr", 3.78, -1.53, -0.9], ["Zr", 7.5, -13.59, -13.74], ["Zr", 7.56, -1.52, -11.88], ["Zr", 5.88, -6.02, -10.05], ["Zr", 5.7, -9.31, -8.25], ["Zr", 5.71, -5.93, -6.44], ["Zr", 5.69, -9.27, -4.59], ["Zr", 5.65, -5.94, -2.76], ["Zr", 5.65, -9.34, -0.93], ["Zr", 5.6, -5.95, 0.9], ["Zr", 9.42, -9.2, -11.97], ["Zr", 7.37, -13.69, -10.1], ["Zr", 7.4, -1.49, -8.29], ["Zr", 7.45, -13.65, -6.36], ["Zr", 7.55, -1.51, -4.58], ["Zr", 7.5, -13.64, -2.71], ["Zr", 7.58, -1.5, -0.92], ["Zr", 7.53, -13.6, 0.97], ["Zr", 11.34, -1.54, -11.88], ["Zr", 9.51, -5.94, -10.13], ["Zr", 9.62, -9.21, -8.16], ["Zr", 9.59, -5.9, -6.33], ["Zr", 9.46, -9.35, -4.6], ["Zr", 9.38, -5.96, -2.73], ["Zr", 9.43, -9.27, -0.94], ["Zr", 9.48, -5.91, 0.85], ["Zr", 13.2, -9.16, -11.94], ["Zr", 11.16, -13.6, -10.09], ["Zr", 11.37, -1.61, -8.25], ["Zr", 11.2, -13.75, -6.41], ["Zr", 11.35, -1.53, -4.6], ["Zr", 11.33, -13.64, -2.69], ["Zr", 11.39, -1.52, -0.87], ["Zr", 11.26, -13.57, 0.96], ["Zr", 15.14, -1.52, -11.91], ["Zr", 13.22, -5.9, -10.15], ["Zr", 13.22, -9.05, -8.22], ["Zr", 13.28, -5.81, -6.36], ["Zr", 13.29, -9.08, -4.55], ["Zr", 13.35, -5.86, -2.69], ["Zr", 13.1, -9.25, -0.98], ["Zr", 13.15, -5.98, 0.89], ["Zr", 13.22, -9.15, 2.8], ["Zr", 15.16, -13.47, -10.12], ["Zr", 15.13, -1.51, -8.3], ["Zr", 15.08, -13.46, -6.36], ["Zr", 15.17, -1.5, -4.55], ["Zr", 15.01, -13.64, -2.71], ["Zr", 15.16, -1.57, -0.89], ["Zr", 15.24, -13.58, 0.98], ["Zr", 15.13, -1.58, 2.81], ["Zr", 16.87, -5.97, -10.16], ["Zr", 17.22, -9.15, -8.2], ["Zr", 17.01, -6.01, -6.36], ["Zr", 17.07, -9.13, -4.62], ["Zr", 1.9, -5.93, -6.41], ["Zr", 2.05, -9.12, -4.59], ["Zr", 2.03, -5.92, -2.78], ["Zr", 1.79, -9.08, -0.9], ["Zr", 3.73, -13.58, -13.79], ["Zr", 3.7, -1.5, -11.93], ["Zr", 3.71, -13.57, -10.09], ["Zr", 3.76, -1.6, -8.28]]}, "run_times": ["relaxations with the learned potential PET-MAD, and not DFT, 5 runs (55 to 228 atoms): 17 to 116 s each on 4 vCPUs (AMD EPYC, Intel Xeon).", "PBEsol relaxation, in VASP, 4 runs (204 to 228 atoms): 2,226 to 9,589 s each on 32 vCPUs (AMD EPYC, Intel Xeon).", "r²SCAN single point with optical matrix elements, in VASP, 6 runs (204 to 228 atoms): 1,376 to 6,595 s each on 32 vCPUs (AMD EPYC, Intel Xeon).", "PBEsol single point with optical matrix elements, in VASP, 6 runs (204 to 228 atoms): 1,749 to 2,655 s each on 32 vCPUs (AMD EPYC, Intel Xeon).", "LDA single point with optical matrix elements, in VASP, 6 runs (204 to 228 atoms): 1,351 to 3,168 s each on 32 vCPUs (AMD EPYC, Intel Xeon)."]}